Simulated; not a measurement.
{"formula": "La7Ru4C9", "space_group": "C2/m", "property": "relaxed structure and formation energy", "method": {"name": "r²SCAN", "program": "dft", "known_error": "On alloys and other crystals with few anions or none in our tests, it missed measured formation enthalpies by 0.05 eV per atom and volumes by 1.5% on average. Its competing phases and elements may have used any of our builds. Put on one zero, their energies agreed within 0.13 meV per atom in nine of ten, but about one magnetic run in fifty ended in another state."}, "notes": ["A learned potential took the relaxation's first steps, and DFT finished it. No distortion of lower symmetry was looked for, except any that an order of spins or orbitals brings, so the crystal may be unstable against one.", "The hull is built from a list of measured and predicted phases of these elements, in the same method. Most of those were relaxed by a learned potential and then loosely by DFT, which in a few left the potential's cell as it was.", "In our tests the cohesive energies of 22 transition metals missed by 0.4 eV per atom on average, and a compound carries its elements' errors in proportion.", "The states at the Fermi level are averaged over about 0.1 eV.", "A label such as La1 counts that element's sites, in the structure's order.", "The formation energy is relative to double hcp La, hcp Ru and graphite.", "Our list of phases has no other structure of this formula, so none was compared."], "values": {"formation_energy_eV_per_atom": -0.371, "energy_above_hull_meV_per_atom": 0, "cohesive_energy_eV_per_atom": 6.43, "band_gap_eV": 0.0, "states_at_fermi_level_per_eV_per_atom": 0.41, "unenhanced_sommerfeld_coefficient_mJ_per_K2_per_mol_of_atoms": 0.96, "density_g_per_cm3": 6.78, "volume_Å3_per_atom": 18.17, "magnetic_order": "none", "dimensions_of_bonding": 3, "is_polar": false, "nearest_neighbours_Å": {"C–C": 1.32, "Ru–C": 1.91, "La–C": 2.64}, "neighbours": {"La1": "4 C (2 at 2.65 and 2 at 2.71 Å), 4 Ru at 3.32 Å and 6 La (2 at 3.60 and 4 at 3.90 Å) [2 more C at 3.38 Å]", "La2": "5 C at 2.70 to 2.76 Å, 6 Ru at 3.13 to 3.76 Å and 7 La at 3.56 to 3.87 Å", "La3": "4 C (1 at 2.64, 2 at 2.74 and 1 at 2.80 Å), 5 Ru (2 at 3.29, 2 at 3.45 and 1 at 3.71 Å) and 6 La at 3.57 to 3.89 Å", "La4": "8 C (7 at 2.70 to 2.83 and 1 at 3.43 Å), 5 Ru at 3.26 to 3.84 Å and 5 La (2 at 3.87, 1 at 3.89 and 2 at 3.90 Å)", "Ru1": "3 C (1 at 1.91 and 2 at 1.92 Å) and 7 La at 3.13 to 3.50 Å [RuC₃ trigonal plane]", "Ru2": "3 C (2 at 1.94 and 1 at 2.07 Å), 1 Ru at 2.68 Å and 7 La at 3.26 to 3.57 Å", "C1 and C5": "2 Ru at 1.91 to 1.94 Å (172 to 180° apart) and 4 La at 2.71 to 2.80 Å", "C2": "1 C at 1.32 Å and 5 La (1 at 2.64, 1 at 2.65 and 3 at 2.76 Å)", "C3": "1 C at 1.32 Å, 1 Ru at 1.92 Å (C–C–Ru 162°) and 5 La (3 at 2.70 to 2.83 and 2 at 3.38 to 3.43 Å)", "C4": "2 Ru at 1.94 and 2.07 Å (84° apart) and 4 La (1 at 2.70, 2 at 2.74 and 1 at 2.80 Å)"}, "lowest_mixture_of_other_formulas": [{"formula": "La11Ru3C18", "space_group": "R-3", "share_of_atoms": 0.489, "formation_energy_eV_per_atom": -0.375, "structure_is_by_analogy": true}, {"formula": "La11Ru12C18", "space_group": "I-43m", "share_of_atoms": 0.399, "formation_energy_eV_per_atom": -0.315, "structure_is_by_analogy": true}, {"formula": "La2Ru", "space_group": "Pnma", "share_of_atoms": 0.113, "formation_energy_eV_per_atom": -0.319, "structure_is_from": "OQMD"}], "energy_above_that_mixture_meV_per_atom": -26}, "structure": {"cell": {"a": 11.988, "b": 5.425, "c": 11.946, "beta": 110.69}, "sites": [["La", "2a", 0, 0, 0], ["La", "4i", 0.1411, 0, 0.6181], ["La", "4i", 0.1443, 0, 0.3208], ["La", "4i", 0.3721, 0, 0.1558], ["Ru", "4i", 0.3595, 0, 0.859], ["Ru", "4i", 0.4355, 0, 0.5717], ["C", "2b", 0, 0.5, 0], ["C", "4i", 0.0814, 0, 0.8209], ["C", "4i", 0.1988, 0, 0.8578], ["C", "4i", 0.3926, 0, 0.3882], ["C", "4i", 0.3863, 0, 0.7102]], "relaxed_in": "r²SCAN", "before_relaxation": {"source": "a guess, made by putting other elements into another crystal's structure, and relaxing or resizing it with learned potentials", "space_group": "C2/m", "cell": {"a": 11.987, "b": 5.39, "c": 11.996, "beta": 110.64}, "sites": [["La", "2a", 0, 0, 0], ["La", "4i", 0.1379, 0, 0.6163], ["La", "4i", 0.1425, 0, 0.3166], ["La", "4i", 0.3678, 0, 0.1538], ["Ru", "4i", 0.3617, 0, 0.8582], ["Ru", "4i", 0.4374, 0, 0.5713], ["C", "2b", 0, 0.5, 0], ["C", "4i", 0.0822, 0, 0.8225], ["C", "4i", 0.1991, 0, 0.8565], ["C", "4i", 0.3883, 0, 0.3897], ["C", "4i", 0.3907, 0, 0.7109]]}}, "notes_on_the_results": {"notes": ["Through its 4 to 8 C, each La shares faces with 0 to 2 La, edges with 2 to 8 La and 0 to 3 Ru, and corners with 4 to 6 La and 3 to 6 Ru. Through its 3 C, Ru1 shares edges with 3 La, and corners with 6 La and 2 Ru (Ru–C–Ru 172 to 180°). Through its 3 C, Ru2 shares edges with 1 La and 1 Ru, and corners with 10 La and 1 Ru (Ru–C–Ru 172°).", "The relaxed crystal is itself among the listed phases, one built by analogy with a form of La₇Os₄C₉.", "No lower state came from starting with parallel spins."]}, "run_times": {"relaxation_and_ground_state": ["The learned potential PET-MAD, first guess at the structure, which DFT may not use (20 atoms): 16 s on 4 vCPUs (AMD EPYC).", "r²SCAN single point (20 atoms, 30 k-points, spin-polarised): 41 s on 4 vCPUs (AMD EPYC).", "r²SCAN single point, 4 runs (20 atoms): from 10 s (108 k-points, light settings) to 26 s (288 k-points) on 16 vCPUs (AMD EPYC), summing to 73 s.", "r²SCAN relaxation (20 atoms, 120 k-points, 6 steps): 28 s on 16 vCPUs (AMD EPYC).", "r²SCAN single point with band energies (20 atoms, 128 k-points, bands at 183 k-points): 37 s on 16 vCPUs (AMD EPYC).", "Together these used 41 vCPU-minutes."]}}